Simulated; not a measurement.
{"material": "amorphous Be₀.₅Ta₀.₅O₁.₅N₀.₁₇ on GaN", "family": "amorphous insulators on GaN and silicon carbide", "design": {"channel": "GaN", "host": "Be", "guest": "Ta", "share": 0.5, "nitrogen": 0.1}, "what": "one periodic stack of amorphous Be₀.₅Ta₀.₅O₁.₅N₀.₁₇ and GaN(0001), with two interfaces", "formula": "Be22Ga120Ta22H18N128O74", "method": "Quenched from the melt with the learned potential PET-MAD, and partly relaxed in r²SCAN with the channel's inner planes held. The barriers use this stack's line-up, HSE06 edges for the channel, and dielectric-dependent PBE0 edges for the vibrating glass. The channel is two mirrored halves, whose backs are capped with hydrogen and face each other across a gap.", "check_against_measurements": {"summary": "Barriers for holes were compared with 18 photoemission values from three groups, mostly of simple oxides on GaN. A change of insulator within one group's values was 0.63 eV off, against 1.03 eV for predicting no change, but among the metal oxides alone it was hardly better than predicting no change. Barriers for electrons failed the same check (1.6 eV off, no better than no change), and oxynitrides, the interface's own dipole and the other properties are unchecked.", "properties": {"barrier for holes": {"bar": "missed, with an error in a change of 0.63 eV, where 0.5 was allowed and predicting no change gives 1.03", "least_change_taken_as_resolved": "0.65 eV"}}, "failed": {"barrier for electrons": "an error in a change of 1.63 eV, against a bar of 0.50 and 1.60 for predicting no change"}}, "known_limit": "Against 12 measured cases on GaN and SiC, ten of this method's conduction edges were within about 0.8 eV, as often high as low. MgO's was about 3 eV too low, and that of an oxide of Al and Ti 1.5 eV too high. So a change in the barrier for electrons between insulators was no better than predicting none.", "caveats": ["By our own rule, a cell is partly crystallised if its cations' strongest Bragg peak is over half a perfect crystal's. Glassy ones have 0.15 to 0.4 of it, and some lie between.", "The hybrid's gaps of these glasses can miss those of real films by about 2 eV either way. Silica's is 9.9 eV against a measured 8.9 (Afanas'ev and Stesmans, 2000), and MgO's barriers on GaN are 2.3 eV for holes and 0.1 for electrons, against a measured 1.2 and 2.8 (Supardan and colleagues, 2019)."], "against_photoemission": "This very pair wasn't compared. In the check's Ta₂O₅ on GaN, the insulator's conduction edge over the channel's valence edge is 0.78 eV above one group's measured value, and the barrier for holes is 0.44 eV above one group's measured value. Nitrogen moves the valence edge, and this design may miss by another amount.", "quench_ps": 13.8, "partly_crystallised": false, "strongest_bragg_peak_of_the_cations": 0.268, "barriers_ev": {"electrons": 1.274, "holes": 0.873}, "r2scan_gap_at_one_k_point_ev": 1.992, "largest_force_left_ev_angstrom": 0.089, "structure_from_learned_potential": {"lattice_angstrom": [[9.567, 5.524, 0.0], [-9.567, 5.524, 0.0], [0.0, 0.0, 45.394]], "sites_fractional": [["Ga", 0.993, 0.4927, 0.6176], ["Ga", 0.1706, 0.8323, 0.6132], ["Ga", 0.9971, 0.9951, 0.6162], ["Ga", 0.1631, 0.3328, 0.6168], ["Ga", 0.3303, 0.6651, 0.6186], ["Ga", 0.3326, 0.1658, 0.616], ["Ga", 0.4941, 0.4927, 0.6194], ["Ga", 0.6581, 0.8225, 0.6188], ["Ga", 0.5038, 0.9965, 0.6176], ["Ga", 0.6648, 0.3352, 0.6175], ["Ga", 0.837, 0.6639, 0.6192], ["Ga", 0.8294, 0.1635, 0.6171], ["N", 0.1622, 0.6584, 0.6036], ["N", 0.3396, 0.0019, 0.6029], ["N", 0.163, 0.1652, 0.6039], ["N", 0.3327, 0.4998, 0.6045], ["N", 0.4965, 0.8272, 0.603], ["N", 0.4976, 0.3336, 0.6026], ["N", 0.6663, 0.6595, 0.6057], ["N", 0.8262, 0.9923, 0.605], ["N", 0.6648, 0.1673, 0.6037], ["N", 0.8323, 0.4994, 0.6028], ["N", 0.9995, 0.8292, 0.6025], ["N", 0.996, 0.3281, 0.603], ["Ga", 0.1661, 0.6643, 0.5606], ["Ga", 0.3355, 0.0013, 0.5602], ["Ga", 0.1664, 0.1669, 0.5606], ["Ga", 0.3341, 0.5005, 0.5612], ["Ga", 0.4995, 0.8324, 0.5607], ["Ga", 0.5005, 0.3344, 0.5605], ["Ga", 0.6668, 0.6652, 0.5619], ["Ga", 0.8317, 0.9987, 0.5612], ["Ga", 0.6663, 0.1672, 0.5609], ["Ga", 0.8333, 0.5003, 0.5607], ["Ga", 0.9988, 0.8319, 0.5601], ["Ga", 0.9994, 0.3329, 0.5605], ["N", 0.0, 0.5, 0.5468], ["N", 0.1667, 0.8333, 0.5468], ["N", 0.0, 0.0, 0.5468], ["N", 0.1667, 0.3333, 0.5468], ["N", 0.3333, 0.6667, 0.5468], ["N", 0.3333, 0.1667, 0.5468], ["N", 0.5, 0.5, 0.5468], ["N", 0.6667, 0.8333, 0.5468], ["N", 0.5, 0.0, 0.5468], ["N", 0.6667, 0.3333, 0.5468], ["N", 0.8333, 0.6667, 0.5468], ["N", 0.8333, 0.1667, 0.5468], ["Ga", 0.0, 0.5, 0.5037], ["Ga", 0.1667, 0.8333, 0.5037], ["Ga", 0.0, 0.0, 0.5037], ["Ga", 0.1667, 0.3333, 0.5037], ["Ga", 0.3333, 0.6667, 0.5037], ["Ga", 0.3333, 0.1667, 0.5037], ["Ga", 0.5, 0.5, 0.5037], ["Ga", 0.6667, 0.8333, 0.5037], ["Ga", 0.5, 0.0, 0.5037], ["Ga", 0.6667, 0.3333, 0.5037], ["Ga", 0.8333, 0.6667, 0.5037], ["Ga", 0.8333, 0.1667, 0.5037], ["N", 0.1667, 0.6667, 0.4896], ["N", 0.3333, 1.0, 0.4896], ["N", 0.1667, 0.1667, 0.4896], ["N", 0.3333, 0.5, 0.4896], ["N", 0.5, 0.8333, 0.4896], ["N", 0.5, 0.3333, 0.4896], ["N", 0.6667, 0.6667, 0.4896], ["N", 0.8333, 1.0, 0.4896], ["N", 0.6667, 0.1667, 0.4896], ["N", 0.8333, 0.5, 0.4896], ["N", 0.0, 0.8333, 0.4896], ["N", 1.0, 0.3333, 0.4896], ["Ga", 0.1667, 0.6667, 0.4465], ["Ga", 0.3333, 1.0, 0.4465], ["Ga", 0.1667, 0.1667, 0.4465], ["Ga", 0.3333, 0.5, 0.4465], ["Ga", 0.5, 0.8333, 0.4465], ["Ga", 0.5, 0.3333, 0.4465], ["Ga", 0.6667, 0.6667, 0.4465], ["Ga", 0.8333, 1.0, 0.4465], ["Ga", 0.6667, 0.1667, 0.4465], ["Ga", 0.8333, 0.5, 0.4465], ["Ga", 0.0, 0.8333, 0.4465], ["Ga", 1.0, 0.3333, 0.4465], ["N", 0.0, 0.5, 0.4323], ["N", 0.1667, 0.8333, 0.4323], ["N", 0.0, 0.0, 0.4323], ["N", 0.1667, 0.3333, 0.4323], ["N", 0.3333, 0.6667, 0.4323], ["N", 0.3333, 0.1667, 0.4323], ["N", 0.5, 0.5, 0.4323], ["N", 0.6667, 0.8333, 0.4323], ["N", 0.5, 0.0, 0.4323], ["N", 0.6667, 0.3333, 0.4323], ["N", 0.8333, 0.6667, 0.4323], ["N", 0.8333, 0.1667, 0.4323], ["Ga", 0.0, 0.5, 0.3892], ["Ga", 0.1667, 0.8333, 0.3892], ["Ga", 0.0, 0.0, 0.3892], ["Ga", 0.1667, 0.3333, 0.3892], ["Ga", 0.3333, 0.6667, 0.3892], ["Ga", 0.3333, 0.1667, 0.3892], ["Ga", 0.5, 0.5, 0.3892], ["Ga", 0.6667, 0.8333, 0.3892], ["Ga", 0.5, 0.0, 0.3892], ["Ga", 0.6667, 0.3333, 0.3892], ["Ga", 0.8333, 0.6667, 0.3892], ["Ga", 0.8333, 0.1667, 0.3892], ["N", 0.1667, 0.6667, 0.3751], ["N", 0.3333, 1.0, 0.3751], ["N", 0.1667, 0.1667, 0.3751], ["N", 0.3333, 0.5, 0.3751], ["N", 0.5, 0.8333, 0.3751], ["N", 0.5, 0.3333, 0.3751], ["N", 0.6667, 0.6667, 0.3751], ["N", 0.8333, 1.0, 0.3751], ["N", 0.6667, 0.1667, 0.3751], ["N", 0.8333, 0.5, 0.3751], ["N", 0.0, 0.8333, 0.3751], ["N", 1.0, 0.3333, 0.3751], ["H", 0.3333, 1.0, 0.3527], ["H", 0.1667, 0.1667, 0.3527], ["H", 0.3333, 0.5, 0.3527], ["H", 0.5, 0.8333, 0.3527], ["H", 0.6667, 0.6667, 0.3527], ["H", 0.6667, 0.1667, 0.3527], ["H", 0.8333, 0.5, 0.3527], ["H", 0.0, 0.8333, 0.3527], ["H", 1.0, 0.3333, 0.3527], ["Ga", 0.0083, 0.5012, 0.9978], ["Ga", 0.17, 0.8371, 0.9987], ["Ga", 0.9994, 0.999, 0.0001], ["Ga", 0.1746, 0.3346, 0.9978], ["Ga", 0.3384, 0.6702, 0.0013], ["Ga", 0.3322, 0.1708, 0.9975], ["Ga", 0.509, 0.5048, 0.9992], ["Ga", 0.6655, 0.836, 0.0017], ["Ga", 0.5013, 0.0033, 0.0016], ["Ga", 0.6674, 0.3336, 0.0011], ["Ga", 0.8418, 0.6722, 0.0038], ["Ga", 0.8343, 0.1668, 0.9999], ["N", 0.1694, 0.6698, 0.0134], ["N", 0.333, 0.0047, 0.0137], ["N", 0.1669, 0.168, 0.0133], ["N", 0.3397, 0.5021, 0.0138], ["N", 0.4997, 0.8365, 0.0153], ["N", 0.5003, 0.3355, 0.0141], ["N", 0.6711, 0.6714, 0.0149], ["N", 0.8333, 0.0006, 0.015], ["N", 0.67, 0.1685, 0.0148], ["N", 0.8394, 0.4986, 0.0134], ["N", 0.0085, 0.8392, 0.0154], ["N", 0.0054, 0.3338, 0.0124], ["Ga", 0.1667, 0.6674, 0.0567], ["Ga", 0.3326, 0.0008, 0.0567], ["Ga", 0.1673, 0.1673, 0.0565], ["Ga", 0.3342, 0.4996, 0.0568], ["Ga", 0.4998, 0.8338, 0.0579], ["Ga", 0.4993, 0.3333, 0.0569], ["Ga", 0.6663, 0.6669, 0.0577], ["Ga", 0.8336, 0.0003, 0.0574], ["Ga", 0.6674, 0.1667, 0.0575], ["Ga", 0.8345, 0.4988, 0.057], ["Ga", 0.0024, 0.8353, 0.0577], ["Ga", 0.0011, 0.3334, 0.0562], ["N", 0.0, 0.5, 0.0713], ["N", 0.1667, 0.8333, 0.0713], ["N", 0.0, 0.0, 0.0713], ["N", 0.1667, 0.3333, 0.0713], ["N", 0.3333, 0.6667, 0.0713], ["N", 0.3333, 0.1667, 0.0713], ["N", 0.5, 0.5, 0.0713], ["N", 0.6667, 0.8333, 0.0713], ["N", 0.5, 0.0, 0.0713], ["N", 0.6667, 0.3333, 0.0713], ["N", 0.8333, 0.6667, 0.0713], ["N", 0.8333, 0.1667, 0.0713], ["Ga", 0.0, 0.5, 0.1144], ["Ga", 0.1667, 0.8333, 0.1144], ["Ga", 0.0, 0.0, 0.1144], ["Ga", 0.1667, 0.3333, 0.1144], ["Ga", 0.3333, 0.6667, 0.1144], ["Ga", 0.3333, 0.1667, 0.1144], ["Ga", 0.5, 0.5, 0.1144], ["Ga", 0.6667, 0.8333, 0.1144], ["Ga", 0.5, 0.0, 0.1144], ["Ga", 0.6667, 0.3333, 0.1144], ["Ga", 0.8333, 0.6667, 0.1144], ["Ga", 0.8333, 0.1667, 0.1144], ["N", 0.1667, 0.6667, 0.1285], ["N", 0.3333, 1.0, 0.1285], ["N", 0.1667, 0.1667, 0.1285], ["N", 0.3333, 0.5, 0.1285], ["N", 0.5, 0.8333, 0.1285], ["N", 0.5, 0.3333, 0.1285], ["N", 0.6667, 0.6667, 0.1285], ["N", 0.8333, 1.0, 0.1285], ["N", 0.6667, 0.1667, 0.1285], ["N", 0.8333, 0.5, 0.1285], ["N", 0.0, 0.8333, 0.1285], ["N", 1.0, 0.3333, 0.1285], ["Ga", 0.1667, 0.6667, 0.1716], ["Ga", 0.3333, 1.0, 0.1716], ["Ga", 0.1667, 0.1667, 0.1716], ["Ga", 0.3333, 0.5, 0.1716], ["Ga", 0.5, 0.8333, 0.1716], ["Ga", 0.5, 0.3333, 0.1716], ["Ga", 0.6667, 0.6667, 0.1716], ["Ga", 0.8333, 1.0, 0.1716], ["Ga", 0.6667, 0.1667, 0.1716], ["Ga", 0.8333, 0.5, 0.1716], ["Ga", 0.0, 0.8333, 0.1716], ["Ga", 1.0, 0.3333, 0.1716], ["N", 0.0, 0.5, 0.1857], ["N", 0.1667, 0.8333, 0.1857], ["N", 0.0, 0.0, 0.1857], ["N", 0.1667, 0.3333, 0.1857], ["N", 0.3333, 0.6667, 0.1857], ["N", 0.3333, 0.1667, 0.1857], ["N", 0.5, 0.5, 0.1857], ["N", 0.6667, 0.8333, 0.1857], ["N", 0.5, 0.0, 0.1857], ["N", 0.6667, 0.3333, 0.1857], ["N", 0.8333, 0.6667, 0.1857], ["N", 0.8333, 0.1667, 0.1857], ["Ga", 0.0, 0.5, 0.2289], ["Ga", 0.1667, 0.8333, 0.2289], ["Ga", 0.0, 0.0, 0.2289], ["Ga", 0.1667, 0.3333, 0.2289], ["Ga", 0.3333, 0.6667, 0.2289], ["Ga", 0.3333, 0.1667, 0.2289], ["Ga", 0.5, 0.5, 0.2289], ["Ga", 0.6667, 0.8333, 0.2289], ["Ga", 0.5, 0.0, 0.2289], ["Ga", 0.6667, 0.3333, 0.2289], ["Ga", 0.8333, 0.6667, 0.2289], ["Ga", 0.8333, 0.1667, 0.2289], ["N", 0.1667, 0.6667, 0.243], ["N", 0.3333, 1.0, 0.243], ["N", 0.1667, 0.1667, 0.243], ["N", 0.3333, 0.5, 0.243], ["N", 0.5, 0.8333, 0.243], ["N", 0.5, 0.3333, 0.243], ["N", 0.6667, 0.6667, 0.243], ["N", 0.8333, 1.0, 0.243], ["N", 0.6667, 0.1667, 0.243], ["N", 0.8333, 0.5, 0.243], ["N", 0.0, 0.8333, 0.243], ["N", 1.0, 0.3333, 0.243], ["H", 0.3333, 1.0, 0.2654], ["H", 0.1667, 0.1667, 0.2654], ["H", 0.3333, 0.5, 0.2654], ["H", 0.5, 0.8333, 0.2654], ["H", 0.6667, 0.6667, 0.2654], ["H", 0.6667, 0.1667, 0.2654], ["H", 0.8333, 0.5, 0.2654], ["H", 0.0, 0.8333, 0.2654], ["H", 1.0, 0.3333, 0.2654], ["Ta", 0.0621, 0.8604, 0.6779], ["O", 0.3202, 0.1516, 0.7425], ["O", 0.6454, 0.519, 0.8971], ["O", 0.5143, 0.2522, 0.7827], ["Ta", 0.5027, 0.2903, 0.6811], ["O", 0.2577, 0.4868, 0.7964], ["O", 0.0841, 0.0083, 0.8451], ["O", 0.5647, 0.5307, 0.9592], ["O", 0.2437, 0.7428, 0.7907], ["O", 0.6797, 0.9447, 0.8337], ["Ta", 0.7276, 0.6061, 0.9366], ["Be", 0.8233, 0.6503, 0.6973], ["N", 0.9817, 0.5509, 0.7542], ["N", 0.931, 0.1583, 0.8511], ["Ta", 0.4829, 0.1594, 0.9419], ["O", 0.8151, 0.1382, 0.9593], ["Be", 0.8268, 0.4872, 0.6693], ["O", 0.1557, 0.3726, 0.6567], ["Be", 0.2408, 0.7559, 0.675], ["O", 0.4844, 0.0106, 0.9613], ["O", 0.5554, 0.9764, 0.6558], ["O", 0.186, 0.8557, 0.7455], ["O", 0.7663, 0.783, 0.9218], ["Be", 0.2737, 0.3736, 0.782], ["O", 0.4959, 0.7492, 0.7984], ["Be", 0.774, 0.8246, 0.8885], ["N", 0.5298, 0.4626, 0.8443], ["O", 0.3517, 0.1984, 0.6554], ["O", 0.803, 0.2851, 0.8766], ["O", 0.4827, 0.8024, 0.9126], ["Ta", 0.2804, 0.4434, 0.6881], ["O", 0.9348, 0.7974, 0.7104], ["Be", 0.6958, 0.0656, 0.6742], ["O", 0.8762, 0.7999, 0.8696], ["Ta", 0.0314, 0.6498, 0.8517], ["Ta", 0.5752, 0.5646, 0.7387], ["O", 0.5194, 0.3934, 0.7165], ["O", 0.8345, 0.5129, 0.706], ["O", 0.7286, 0.2256, 0.8139], ["Be", 0.1869, 0.1313, 0.7227], ["O", 0.0882, 0.9433, 0.9082], ["O", 0.0034, 0.9593, 0.6553], ["O", 0.9389, 0.7912, 0.7674], ["Be", 0.3046, 0.312, 0.939], ["O", 0.2337, 0.2821, 0.7066], ["O", 0.1325, 0.5674, 0.8397], ["Ta", 0.3778, 0.3169, 0.8659], ["O", 0.8686, 0.6842, 0.9644], ["O", 0.6353, 0.3046, 0.9611], ["O", 0.0145, 0.7111, 0.8149], ["Be", 0.7978, 0.4695, 0.7427], ["O", 0.0665, 0.5067, 0.958], ["Be", 0.4212, 0.2789, 0.7618], ["O", 0.2232, 0.3763, 0.9571], ["O", 0.6276, 0.7303, 0.8698], ["Ta", 0.8207, 0.9918, 0.9405], ["O", 0.6381, 0.8499, 0.9609], ["Ta", 0.75, 0.1467, 0.8481], ["Ta", 0.3095, 0.6521, 0.8142], ["Be", 0.5754, 0.6286, 0.6779], ["O", 0.7595, 0.9748, 0.8927], ["O", 0.9371, 0.3313, 0.7049], ["O", 0.4941, 0.1334, 0.6991], ["O", 0.9141, 0.0155, 0.7945], ["Ta", 0.188, 0.8488, 0.9167], ["O", 0.6759, 0.7478, 0.7599], ["Be", 0.4875, 0.7731, 0.9458], ["O", 0.2027, 0.85, 0.6532], ["O", 0.9919, 0.1105, 0.9123], ["O", 0.4128, 0.4226, 0.763], ["O", 0.8747, 0.6609, 0.6602], ["Be", 0.4659, 0.0987, 0.8813], ["O", 0.2015, 0.5236, 0.7126], ["Be", 0.0275, 0.0951, 0.7695], ["O", 0.6078, 0.7624, 0.6582], ["Ta", 0.742, 0.4124, 0.8918], ["O", 0.5621, 0.0351, 0.8674], ["O", 0.3487, 0.6598, 0.9601], ["O", 0.7186, 0.5463, 0.7574], ["Ta", 0.5465, 0.8473, 0.8752], ["O", 0.5699, 0.2347, 0.9033], ["O", 0.3266, 0.6876, 0.6595], ["Be", 0.0404, 0.9002, 0.8716], ["O", 0.4648, 0.634, 0.7056], ["Be", 0.7806, 0.6959, 0.7775], ["O", 0.945, 0.4526, 0.657], ["O", 0.1373, 0.8268, 0.8691], ["Be", 0.9247, 0.3135, 0.6718], ["N", 0.8292, 0.5347, 0.8565], ["O", 0.1094, 0.6543, 0.9081], ["O", 0.4756, 0.0235, 0.7558], ["Be", 0.9698, 0.8836, 0.7392], ["O", 0.6622, 0.969, 0.7019], ["N", 0.665, 0.3709, 0.658], ["Ta", 0.7048, 0.6224, 0.849], ["O", 0.0979, 0.6893, 0.6924], ["O", 0.7381, 0.3086, 0.7489], ["Be", 0.2139, 0.5141, 0.9537], ["Be", 0.9142, 0.0945, 0.8843], ["O", 0.397, 0.1619, 0.8611], ["O", 0.3709, 0.9942, 0.9081], ["Be", 0.0592, 0.0365, 0.9292], ["Ta", 0.691, 0.8813, 0.7946], ["O", 0.3388, 0.3368, 0.9053], ["O", 0.0411, 0.0434, 0.7396], ["N", 0.8458, 0.5066, 0.9242], ["N", 0.9687, 0.9896, 0.9596], ["O", 0.2273, 0.2926, 0.8421], ["Ta", 0.352, 0.005, 0.7269], ["O", 0.4606, 0.4821, 0.6623], ["O", 0.8287, 0.1687, 0.6579], ["O", 0.3593, 0.8529, 0.701], ["O", 0.6846, 0.022, 0.7754], ["O", 0.3915, 0.7387, 0.8522], ["Ta", 0.0719, 0.7248, 0.7739], ["Ta", 0.5053, 0.821, 0.6867], ["Ta", 0.0594, 0.1368, 0.8266], ["O", 0.742, 0.711, 0.8109], ["O", 0.1766, 0.84, 0.957], ["O", 0.6804, 0.6377, 0.7015], ["N", 0.3339, 0.1892, 0.9548], ["Ta", 0.0248, 0.5186, 0.7149], ["Be", 0.0067, 0.5525, 0.9323], ["O", 0.1503, 0.2196, 0.786], ["Ta", 0.6306, 0.1807, 0.7759], ["O", 0.1971, 0.011, 0.6998]]}, "structure_after_r2scan": {"lattice_angstrom": [[9.567, 5.524, 0.0], [-9.567, 5.524, 0.0], [0.0, 0.0, 45.394]], "sites_fractional": [["Ga", 0.9931, 0.4937, 0.6184], ["Ga", 0.1703, 0.8337, 0.6138], ["Ga", 0.9968, 0.9962, 0.6166], ["Ga", 0.1636, 0.3341, 0.6171], ["Ga", 0.3297, 0.6667, 0.6188], ["Ga", 0.3326, 0.1668, 0.6163], ["Ga", 0.4939, 0.4943, 0.6196], ["Ga", 0.6576, 0.8229, 0.6191], ["Ga", 0.5034, 0.9972, 0.6174], ["Ga", 0.664, 0.3358, 0.6178], ["Ga", 0.8366, 0.665, 0.6194], ["Ga", 0.8287, 0.1643, 0.6175], ["N", 0.1616, 0.6599, 0.6039], ["N", 0.3391, 0.0027, 0.603], ["N", 0.1629, 0.166, 0.6041], ["N", 0.3328, 0.5014, 0.6046], ["N", 0.4966, 0.828, 0.6032], ["N", 0.4973, 0.3349, 0.6028], ["N", 0.666, 0.6603, 0.6058], ["N", 0.8259, 0.9934, 0.6053], ["N", 0.6647, 0.1681, 0.6037], ["N", 0.8326, 0.5003, 0.6032], ["N", 0.9995, 0.8306, 0.6029], ["N", 0.996, 0.3295, 0.6035], ["Ga", 0.1658, 0.6644, 0.5608], ["Ga", 0.3354, 0.0013, 0.5602], ["Ga", 0.1663, 0.167, 0.5608], ["Ga", 0.3341, 0.5008, 0.5613], ["Ga", 0.4996, 0.8325, 0.5607], ["Ga", 0.5005, 0.3345, 0.5606], ["Ga", 0.6668, 0.6653, 0.5619], ["Ga", 0.8316, 0.9988, 0.5614], ["Ga", 0.6663, 0.1674, 0.5609], ["Ga", 0.8334, 0.5004, 0.5609], ["Ga", 0.9989, 0.8321, 0.5603], ["Ga", 0.9993, 0.3331, 0.5608], ["N", 0.0, 0.5, 0.5468], ["N", 0.1667, 0.8333, 0.5468], ["N", 0.0, 0.0, 0.5468], ["N", 0.1667, 0.3333, 0.5468], ["N", 0.3333, 0.6667, 0.5468], ["N", 0.3333, 0.1667, 0.5468], ["N", 0.5, 0.5, 0.5468], ["N", 0.6667, 0.8333, 0.5468], ["N", 0.5, 0.0, 0.5468], ["N", 0.6667, 0.3333, 0.5468], ["N", 0.8333, 0.6667, 0.5468], ["N", 0.8333, 0.1667, 0.5468], ["Ga", 0.0, 0.5, 0.5037], ["Ga", 0.1667, 0.8333, 0.5037], ["Ga", 0.0, 0.0, 0.5037], ["Ga", 0.1667, 0.3333, 0.5037], ["Ga", 0.3333, 0.6667, 0.5037], ["Ga", 0.3333, 0.1667, 0.5037], ["Ga", 0.5, 0.5, 0.5037], ["Ga", 0.6667, 0.8333, 0.5037], ["Ga", 0.5, 0.0, 0.5037], ["Ga", 0.6667, 0.3333, 0.5037], ["Ga", 0.8333, 0.6667, 0.5037], ["Ga", 0.8333, 0.1667, 0.5037], ["N", 0.1667, 0.6667, 0.4896], ["N", 0.3333, 1.0, 0.4896], ["N", 0.1667, 0.1667, 0.4896], ["N", 0.3333, 0.5, 0.4896], ["N", 0.5, 0.8333, 0.4896], ["N", 0.5, 0.3333, 0.4896], ["N", 0.6667, 0.6667, 0.4896], ["N", 0.8333, 1.0, 0.4896], ["N", 0.6667, 0.1667, 0.4896], ["N", 0.8333, 0.5, 0.4896], ["N", 0.0, 0.8333, 0.4896], ["N", 1.0, 0.3333, 0.4896], ["Ga", 0.1667, 0.6667, 0.4465], ["Ga", 0.3333, 1.0, 0.4465], ["Ga", 0.1667, 0.1667, 0.4465], ["Ga", 0.3333, 0.5, 0.4465], ["Ga", 0.5, 0.8333, 0.4465], ["Ga", 0.5, 0.3333, 0.4465], ["Ga", 0.6667, 0.6667, 0.4465], ["Ga", 0.8333, 1.0, 0.4465], ["Ga", 0.6667, 0.1667, 0.4465], ["Ga", 0.8333, 0.5, 0.4465], ["Ga", 0.0, 0.8333, 0.4465], ["Ga", 1.0, 0.3333, 0.4465], ["N", 0.0, 0.5, 0.4323], ["N", 0.1667, 0.8333, 0.4323], ["N", 0.0, 0.0, 0.4323], ["N", 0.1667, 0.3333, 0.4323], ["N", 0.3333, 0.6667, 0.4323], ["N", 0.3333, 0.1667, 0.4323], ["N", 0.5, 0.5, 0.4323], ["N", 0.6667, 0.8333, 0.4323], ["N", 0.5, 0.0, 0.4323], ["N", 0.6667, 0.3333, 0.4323], ["N", 0.8333, 0.6667, 0.4323], ["N", 0.8333, 0.1667, 0.4323], ["Ga", 0.0, 0.5, 0.3892], ["Ga", 0.1667, 0.8333, 0.3892], ["Ga", 0.0, 0.0, 0.3892], ["Ga", 0.1667, 0.3333, 0.3892], ["Ga", 0.3333, 0.6667, 0.3892], ["Ga", 0.3333, 0.1667, 0.3892], ["Ga", 0.5, 0.5, 0.3892], ["Ga", 0.6667, 0.8333, 0.3892], ["Ga", 0.5, 0.0, 0.3892], ["Ga", 0.6667, 0.3333, 0.3892], ["Ga", 0.8333, 0.6667, 0.3892], ["Ga", 0.8333, 0.1667, 0.3892], ["N", 0.1667, 0.6667, 0.3751], ["N", 0.3333, 1.0, 0.3751], ["N", 0.1667, 0.1667, 0.3751], ["N", 0.3333, 0.5, 0.3751], ["N", 0.5, 0.8333, 0.3751], ["N", 0.5, 0.3333, 0.3751], ["N", 0.6667, 0.6667, 0.3751], ["N", 0.8333, 1.0, 0.3751], ["N", 0.6667, 0.1667, 0.3751], ["N", 0.8333, 0.5, 0.3751], ["N", 0.0, 0.8333, 0.3751], ["N", 1.0, 0.3333, 0.3751], ["H", 0.3333, 1.0, 0.3527], ["H", 0.1667, 0.1667, 0.3527], ["H", 0.3333, 0.5, 0.3527], ["H", 0.5, 0.8333, 0.3527], ["H", 0.6667, 0.6667, 0.3527], ["H", 0.6667, 0.1667, 0.3527], ["H", 0.8333, 0.5, 0.3527], ["H", 0.0, 0.8333, 0.3527], ["H", 1.0, 0.3333, 0.3527], ["Ga", 0.0075, 0.501, 0.998], ["Ga", 0.1695, 0.8372, 0.9988], ["Ga", 0.9979, 0.9993, 0.0], ["Ga", 0.1742, 0.3349, 0.9983], ["Ga", 0.3376, 0.6702, 0.0014], ["Ga", 0.3317, 0.1707, 0.9982], ["Ga", 0.5084, 0.5048, 0.9998], ["Ga", 0.6646, 0.8362, 0.002], ["Ga", 0.5004, 0.0035, 0.0018], ["Ga", 0.6661, 0.3331, 0.0012], ["Ga", 0.8407, 0.6716, 0.0035], ["Ga", 0.833, 0.1666, 0.0001], ["N", 0.169, 0.6699, 0.0135], ["N", 0.3323, 0.0043, 0.0141], ["N", 0.166, 0.168, 0.0135], ["N", 0.3393, 0.5024, 0.0141], ["N", 0.4988, 0.8365, 0.0154], ["N", 0.5003, 0.336, 0.0145], ["N", 0.6712, 0.672, 0.0149], ["N", 0.8323, 0.0009, 0.0152], ["N", 0.6693, 0.1685, 0.015], ["N", 0.8386, 0.4985, 0.0134], ["N", 0.0075, 0.8389, 0.0151], ["N", 0.0047, 0.3334, 0.0126], ["Ga", 0.1666, 0.6675, 0.0567], ["Ga", 0.3324, 0.0007, 0.0568], ["Ga", 0.1669, 0.1672, 0.0566], ["Ga", 0.3342, 0.4997, 0.0569], ["Ga", 0.4996, 0.8338, 0.0579], ["Ga", 0.4993, 0.3333, 0.057], ["Ga", 0.6665, 0.6671, 0.0576], ["Ga", 0.8335, 0.0004, 0.0575], ["Ga", 0.6673, 0.1668, 0.0575], ["Ga", 0.8344, 0.4989, 0.0569], ["Ga", 0.0022, 0.8352, 0.0575], ["Ga", 0.001, 0.3333, 0.0562], ["N", 0.0, 0.5, 0.0713], ["N", 0.1667, 0.8333, 0.0713], ["N", 0.0, 0.0, 0.0713], ["N", 0.1667, 0.3333, 0.0713], ["N", 0.3333, 0.6667, 0.0713], ["N", 0.3333, 0.1667, 0.0713], ["N", 0.5, 0.5, 0.0713], ["N", 0.6667, 0.8333, 0.0713], ["N", 0.5, 0.0, 0.0713], ["N", 0.6667, 0.3333, 0.0713], ["N", 0.8333, 0.6667, 0.0713], ["N", 0.8333, 0.1667, 0.0713], ["Ga", 0.0, 0.5, 0.1144], ["Ga", 0.1667, 0.8333, 0.1144], ["Ga", 0.0, 0.0, 0.1144], ["Ga", 0.1667, 0.3333, 0.1144], ["Ga", 0.3333, 0.6667, 0.1144], ["Ga", 0.3333, 0.1667, 0.1144], ["Ga", 0.5, 0.5, 0.1144], ["Ga", 0.6667, 0.8333, 0.1144], ["Ga", 0.5, 0.0, 0.1144], ["Ga", 0.6667, 0.3333, 0.1144], ["Ga", 0.8333, 0.6667, 0.1144], ["Ga", 0.8333, 0.1667, 0.1144], ["N", 0.1667, 0.6667, 0.1285], ["N", 0.3333, 1.0, 0.1285], ["N", 0.1667, 0.1667, 0.1285], ["N", 0.3333, 0.5, 0.1285], ["N", 0.5, 0.8333, 0.1285], ["N", 0.5, 0.3333, 0.1285], ["N", 0.6667, 0.6667, 0.1285], ["N", 0.8333, 1.0, 0.1285], ["N", 0.6667, 0.1667, 0.1285], ["N", 0.8333, 0.5, 0.1285], ["N", 0.0, 0.8333, 0.1285], ["N", 1.0, 0.3333, 0.1285], ["Ga", 0.1667, 0.6667, 0.1716], ["Ga", 0.3333, 1.0, 0.1716], ["Ga", 0.1667, 0.1667, 0.1716], ["Ga", 0.3333, 0.5, 0.1716], ["Ga", 0.5, 0.8333, 0.1716], ["Ga", 0.5, 0.3333, 0.1716], ["Ga", 0.6667, 0.6667, 0.1716], ["Ga", 0.8333, 1.0, 0.1716], ["Ga", 0.6667, 0.1667, 0.1716], ["Ga", 0.8333, 0.5, 0.1716], ["Ga", 0.0, 0.8333, 0.1716], ["Ga", 1.0, 0.3333, 0.1716], ["N", 0.0, 0.5, 0.1857], ["N", 0.1667, 0.8333, 0.1857], ["N", 0.0, 0.0, 0.1857], ["N", 0.1667, 0.3333, 0.1857], ["N", 0.3333, 0.6667, 0.1857], ["N", 0.3333, 0.1667, 0.1857], ["N", 0.5, 0.5, 0.1857], ["N", 0.6667, 0.8333, 0.1857], ["N", 0.5, 0.0, 0.1857], ["N", 0.6667, 0.3333, 0.1857], ["N", 0.8333, 0.6667, 0.1857], ["N", 0.8333, 0.1667, 0.1857], ["Ga", 0.0, 0.5, 0.2289], ["Ga", 0.1667, 0.8333, 0.2289], ["Ga", 0.0, 0.0, 0.2289], ["Ga", 0.1667, 0.3333, 0.2289], ["Ga", 0.3333, 0.6667, 0.2289], ["Ga", 0.3333, 0.1667, 0.2289], ["Ga", 0.5, 0.5, 0.2289], ["Ga", 0.6667, 0.8333, 0.2289], ["Ga", 0.5, 0.0, 0.2289], ["Ga", 0.6667, 0.3333, 0.2289], ["Ga", 0.8333, 0.6667, 0.2289], ["Ga", 0.8333, 0.1667, 0.2289], ["N", 0.1667, 0.6667, 0.243], ["N", 0.3333, 1.0, 0.243], ["N", 0.1667, 0.1667, 0.243], ["N", 0.3333, 0.5, 0.243], ["N", 0.5, 0.8333, 0.243], ["N", 0.5, 0.3333, 0.243], ["N", 0.6667, 0.6667, 0.243], ["N", 0.8333, 1.0, 0.243], ["N", 0.6667, 0.1667, 0.243], ["N", 0.8333, 0.5, 0.243], ["N", 0.0, 0.8333, 0.243], ["N", 1.0, 0.3333, 0.243], ["H", 0.3333, 1.0, 0.2654], ["H", 0.1667, 0.1667, 0.2654], ["H", 0.3333, 0.5, 0.2654], ["H", 0.5, 0.8333, 0.2654], ["H", 0.6667, 0.6667, 0.2654], ["H", 0.6667, 0.1667, 0.2654], ["H", 0.8333, 0.5, 0.2654], ["H", 0.0, 0.8333, 0.2654], ["H", 1.0, 0.3333, 0.2654], ["Ta", 0.0627, 0.866, 0.6784], ["O", 0.3199, 0.1548, 0.7436], ["O", 0.6436, 0.5178, 0.8976], ["O", 0.5096, 0.2508, 0.7847], ["Ta", 0.5023, 0.2964, 0.6809], ["O", 0.2557, 0.4892, 0.7962], ["O", 0.0811, 0.0124, 0.8477], ["O", 0.564, 0.5293, 0.9599], ["O", 0.2404, 0.7459, 0.7915], ["O", 0.6781, 0.9436, 0.8349], ["Ta", 0.7241, 0.6032, 0.9366], ["Be", 0.8226, 0.6552, 0.6976], ["N", 0.9817, 0.5555, 0.7539], ["N", 0.9293, 0.1601, 0.8517], ["Ta", 0.4804, 0.1579, 0.942], ["O", 0.8107, 0.135, 0.9597], ["Be", 0.8259, 0.4923, 0.6696], ["O", 0.1599, 0.3736, 0.6569], ["Be", 0.2404, 0.7611, 0.6754], ["O", 0.4838, 0.011, 0.9617], ["O", 0.5517, 0.979, 0.656], ["O", 0.1868, 0.8633, 0.7465], ["O", 0.7618, 0.7804, 0.9226], ["Be", 0.273, 0.375, 0.7826], ["O", 0.4939, 0.7542, 0.7994], ["Be", 0.7693, 0.82, 0.8891], ["N", 0.5285, 0.4611, 0.8451], ["O", 0.3509, 0.1995, 0.6557], ["O", 0.8, 0.2817, 0.8777], ["O", 0.4834, 0.8049, 0.9129], ["Ta", 0.2806, 0.4448, 0.6886], ["O", 0.9356, 0.8007, 0.7108], ["Be", 0.6902, 0.0682, 0.6743], ["O", 0.8733, 0.7965, 0.8706], ["Ta", 0.0272, 0.65, 0.8515], ["Ta", 0.5739, 0.5666, 0.7393], ["O", 0.5159, 0.3973, 0.7163], ["O", 0.8318, 0.5169, 0.7063], ["O", 0.7277, 0.2308, 0.8148], ["Be", 0.1859, 0.1339, 0.7238], ["O", 0.0838, 0.9386, 0.9091], ["O", 0.0007, 0.9628, 0.6559], ["O", 0.9357, 0.7941, 0.7679], ["Be", 0.3041, 0.3118, 0.9396], ["O", 0.2319, 0.2848, 0.7079], ["O", 0.128, 0.5664, 0.8398], ["Ta", 0.3753, 0.3145, 0.8665], ["O", 0.8671, 0.6787, 0.9641], ["O", 0.6328, 0.3025, 0.9615], ["O", 0.0089, 0.7116, 0.8148], ["Be", 0.798, 0.4742, 0.743], ["O", 0.066, 0.5056, 0.9585], ["Be", 0.418, 0.279, 0.7636], ["O", 0.2231, 0.376, 0.9576], ["O", 0.6248, 0.7275, 0.8707], ["Ta", 0.8162, 0.9903, 0.9403], ["O", 0.6359, 0.8495, 0.9615], ["Ta", 0.7481, 0.1475, 0.8483], ["Ta", 0.3046, 0.6524, 0.8145], ["Be", 0.5747, 0.6314, 0.6785], ["O", 0.7587, 0.9728, 0.8931], ["O", 0.929, 0.3315, 0.7059], ["O", 0.4943, 0.1412, 0.6997], ["O", 0.9133, 0.0181, 0.7957], ["Ta", 0.1866, 0.8462, 0.9167], ["O", 0.672, 0.7491, 0.7604], ["Be", 0.4866, 0.7731, 0.946], ["O", 0.2033, 0.8558, 0.6536], ["O", 0.9914, 0.1088, 0.9123], ["O", 0.4136, 0.4236, 0.7642], ["O", 0.8725, 0.6632, 0.6605], ["Be", 0.4641, 0.0985, 0.8818], ["O", 0.1978, 0.5237, 0.7123], ["Be", 0.0278, 0.0963, 0.7708], ["O", 0.6072, 0.7644, 0.6585], ["Ta", 0.7394, 0.4109, 0.8917], ["O", 0.5608, 0.0349, 0.8682], ["O", 0.3485, 0.6593, 0.9603], ["O", 0.7173, 0.5488, 0.7579], ["Ta", 0.5449, 0.8465, 0.8751], ["O", 0.5654, 0.2346, 0.9035], ["O", 0.3248, 0.6919, 0.6597], ["Be", 0.0369, 0.8986, 0.8729], ["O", 0.4623, 0.6365, 0.7056], ["Be", 0.7779, 0.6988, 0.7778], ["O", 0.9466, 0.4577, 0.6583], ["O", 0.1341, 0.8254, 0.8696], ["Be", 0.9147, 0.3141, 0.6729], ["N", 0.826, 0.5326, 0.8564], ["O", 0.1116, 0.6523, 0.9088], ["O", 0.4766, 0.0278, 0.7559], ["Be", 0.9695, 0.8864, 0.7397], ["O", 0.6591, 0.9726, 0.7021], ["N", 0.6661, 0.3726, 0.6584], ["Ta", 0.7028, 0.6212, 0.8489], ["O", 0.0981, 0.6953, 0.6928], ["O", 0.7353, 0.3141, 0.7499], ["Be", 0.2137, 0.5136, 0.9535], ["Be", 0.9129, 0.0932, 0.8844], ["O", 0.3931, 0.1592, 0.8613], ["O", 0.369, 0.9936, 0.9085], ["Be", 0.0544, 0.0327, 0.9293], ["Ta", 0.6882, 0.8825, 0.7952], ["O", 0.3388, 0.3359, 0.906], ["O", 0.0403, 0.0457, 0.7406], ["N", 0.8448, 0.5026, 0.924], ["N", 0.9636, 0.9878, 0.9597], ["O", 0.226, 0.2968, 0.8434], ["Ta", 0.3528, 0.0098, 0.7273], ["O", 0.4631, 0.4839, 0.6626], ["O", 0.824, 0.1717, 0.6583], ["O", 0.3582, 0.8566, 0.7015], ["O", 0.6835, 0.0264, 0.7771], ["O", 0.388, 0.7358, 0.8529], ["Ta", 0.0701, 0.7289, 0.774], ["Ta", 0.5034, 0.8239, 0.6867], ["Ta", 0.0589, 0.1392, 0.8277], ["O", 0.738, 0.7124, 0.8112], ["O", 0.1767, 0.8401, 0.9572], ["O", 0.6803, 0.6429, 0.7023], ["N", 0.3346, 0.19, 0.9558], ["Ta", 0.0221, 0.5212, 0.7144], ["Be", 0.006, 0.5491, 0.9323], ["O", 0.1523, 0.2208, 0.787], ["Ta", 0.6298, 0.1852, 0.7767], ["O", 0.1964, 0.0164, 0.7004]]}, "definitions": "The barrier for holes is the channel's valence edge less the insulator's, and that for electrons is the insulator's conduction edge less the channel's. By our own rule, the glass's valence edge passes over one filled level for every 20 anions, which in oxides usually puts it 0.2 to 0.7 eV under the highest, and with nitrogen can put it further. Its conduction edge passes over up to as many empty levels that are spread over fewer than ten atoms.", "run_times": ["r²SCAN and HSE06 on the channel's crystal (4 atoms): 11 s on 16 vCPUs (Intel Xeon).", "melt, quench and vibrations of the glass with PET-MAD, 6 runs (112 atoms): 2,240 to 4,378 s each on 4 vCPUs (AMD EPYC).", "r²SCAN relaxation of the glass in the DFT code, 6 runs (112 atoms): 217 to 335 s each on 16 vCPUs (Intel Xeon).", "levels of the glass in the DFT code, once with HSE06 and twice with dielectric-dependent PBE0, 6 runs (112 atoms): 156 to 356 s each on 16 vCPUs (AMD EPYC, Intel Xeon).", "melt and quench of the insulator on the channel with PET-MAD, 10 runs (294 atoms): 914 to 3,107 s each on 16 vCPUs (AMD EPYC, Intel Xeon).", "r²SCAN relaxation of the stack in the DFT code, 10 runs (384 atoms): 375 to 1,155 s each on 16 vCPUs (AMD EPYC, Intel Xeon)."]}